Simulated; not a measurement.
{"formula": "LaP5", "space_group": "P2_1/m", "property": "elastic stiffness", "method": {"name": "r²SCAN, from the stresses under strains of about 1% with the atoms relaxed, at 0 K", "program": "dft", "known_error": "In our tests of r²SCAN on semiconductors and insulators without moments, the bulk modulus was typically 6% from the measured one (167 crystals), and the shear modulus 4%, mostly too high (57). The strained cells have tetrahedra with Blöchl's correction."}, "notes": ["The constants are the independent ones, in Voigt's notation, with x along a and y in the plane of a and b.", "The first three moduli are a polycrystal's, as Hill's means of Reuss's and Voigt's bounds, and they give the sound speeds and the Debye temperature. The hydrostatic bulk modulus is a single crystal's, in the limit of zero pressure. The minimum conductivity is Cahill's estimate of what vibrations alone would carry in the same solid fully disordered, at high temperature, and isn't the crystal's.", "An elastically stable crystal can still have unstable vibrations.", "The remaining notes are on the crystal's structure and ground state.", "A crystal with this formula and space group has been made, but this one began from another, predicted structure, and needn't have the same arrangement of atoms."], "caution": "Some of these results are doubtful; see the notes after them.", "values": {"bulk_modulus_GPa": 48.7, "shear_modulus_GPa": 27.2, "young_modulus_GPa": 68.9, "poisson_ratio": 0.26, "elastically_stable": true, "elastic_constants_GPa": {"C11": 77.1, "C12": 35.6, "C13": 37.9, "C22": 156, "C23": 37.1, "C33": 122, "C44": 26.1, "C55": 25.8, "C66": 34.0, "C15": -31.9, "C25": -9.7, "C35": -16.6, "C46": -11.5}, "density_g_per_cm3": 3.67, "hydrostatic_bulk_modulus_GPa": 33.4, "bulk_modulus_bounds_GPa": [33.4, 64.0], "shear_modulus_bounds_GPa": [21.0, 33.5], "universal_anisotropy_index": 3.9, "bulk_over_shear_modulus": 1.79, "young_moduli_along_x_y_z_GPa": [32.5, 133, 100], "linear_compressibilities_along_x_y_z_per_TPa": [23.1, 2.01, 4.83], "longitudinal_sound_speed_km_per_s": 4.81, "transverse_sound_speed_km_per_s": 2.72, "mean_sound_speed_km_per_s": 3.03, "debye_temperature_K": 321, "minimum_lattice_thermal_conductivity_W_per_m_K": 0.72}, "structure": {"cell": {"a": 5.065, "b": 9.698, "c": 5.564, "beta": 103.58}, "sites": [["La", "2e", 0.0239, 0.25, 0.3619], ["P", "2e", 0.3001, 0.25, 0.9193], ["P", "4f", 0.2983, 0.5355, 0.3953], ["P", "4f", 0.3837, 0.589, 0.0445]], "relaxed_in": "r²SCAN", "starting_structure": "a calculated one from the Alexandria database"}, "ground_state": {"method": "r²SCAN", "program": "dft", "energy_above_hull_meV_per_atom": 0, "magnetic_order": "none"}, "notes_on_the_results": {"notes": ["The crystal is so anisotropic that its polycrystal's moduli are only a rough guide.", "The remaining notes are on the crystal's structure and ground state.", "In r²SCAN, a gap as narrow as this crystal's is often half the real one, or less."]}, "run_times": {"this_property": ["r²SCAN relaxation in a fixed cell for the elastic constants, 8 runs (12 atoms, 1,176 k-points): from 36 s (5 steps) to 85 s (6 steps) on 16 vCPUs (AMD EPYC), summing to 7.3 min."]}}